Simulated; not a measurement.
{"formula": "CaFeSiO5", "space_group": "C2/c", "property": "band gap and magnetic moments under pressure", "method": {"name": "r²SCAN+U (U = 2.5 eV on Fe), from cells of slightly less and more volume with the shape and atoms relaxed, at 0 K", "program": "dft", "known_error": "In our tests of r²SCAN on nine mostly stiff crystals without moments, the gap's dE/d ln V was on average 1.0 eV from the measured one and its dE/dP 7 meV per GPa, though a soft crystal's error per GPa can be many times that, and those tests say nothing of a magnet's slopes."}, "notes": ["The remaining notes are on the crystal's structure and ground state.", "In our tests on oxides, the gap in r²SCAN with a U missed measured ones by 0.5 eV on average, and was about as often too wide as too narrow.", "r²SCAN+U can choose the wrong magnetic order, or give one to a crystal that really has none."], "caution": "Some of these results are doubtful; see the notes after them.", "structure": {"cell": {"a": 6.459, "b": 8.826, "c": 6.814, "beta": 113.87}, "sites": [["Ca", "4e", 0, 0.3295, 0.25], ["Fe", "4a", 0, 0, 0], ["Si", "4e", 0, 0.6791, 0.25], ["O", "4e", 0, 0.0684, 0.25], ["O", "8f", 0.1029, 0.2177, 0.6134], ["O", "8f", 0.1872, 0.4392, 0.9142]], "relaxed_in": "r²SCAN+U (U = 2.5 eV on Fe)", "starting_structure": "a calculated one from the Alexandria database"}, "values": {"gap_slope_with_pressure_meV_per_GPa": 26.0, "gap_slope_with_log_volume_eV": -3.2, "least_direct_gap_slope_with_log_volume_eV": -3.26, "log_moment_slope_with_log_volume": 0.3, "hydrostatic_bulk_modulus_GPa": 123}, "ground_state": {"method": "r²SCAN+U", "program": "dft", "energy_above_hull_meV_per_atom": 82, "band_gap_eV": 0.11, "magnetic_order": "antiferromagnetic"}, "notes_on_the_results": {"notes": ["With 1% less and more volume (steps of 0.01 in ln V), and the shape and atoms relaxed, in the same magnetic order, the pressure changes by +1.27 and −1.19 GPa, which is a bulk modulus of 123 GPa. Each 1% of volume changes a by 0.39%, b by 0.28% and c by 0.44%, and the angles too.", "The r²SCAN+U gap changes by +32 meV when squeezed and by −32 meV when stretched, so dE/d ln V is −3.20 eV and dE/dP is 26.0 meV per GPa.", "The least direct gap changes by +33 meV when squeezed and by −32 meV when stretched, so its dE/d ln V is −3.26 eV and its dE/dP is 26.4 meV per GPa.", "The integral of the spin density's size, which is 0.53 μB per atom, changes by −0.29% when squeezed and by +0.30% when stretched, so d ln m/d ln V is 0.30.", "In this method a strain lowers the structure's energy, so it is mechanically unstable, and these results are for it with its symmetry kept."]}, "run_times": {"this_property": ["r²SCAN+U relaxation in a fixed cell, 9 runs (32 atoms, 120 k-points, spin-polarised): from 34 s (2 steps) to 64 s (5 steps) on 16 vCPUs (AMD EPYC), summing to 7.5 min.", "r²SCAN+U single point with band energies, 3 runs (32 atoms, 120 k-points, spin-polarised): from 59 s (bands at 206 k-points) to 70 s (bands at 144 k-points) on 16 vCPUs (AMD EPYC), summing to 3.2 min.", "Together these used 2.9 vCPU-hours."]}}